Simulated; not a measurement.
{"formula": "HfAgAu2", "space_group": "Pmmn", "property": "relaxed structure and formation energy", "method": {"name": "r²SCAN", "program": "our DFT code", "known_error": "On alloys and other crystals with few anions or none in our tests, it missed measured formation enthalpies by 0.05 eV per atom and volumes by 1.5% on average. Its competing phases and elements may have used any of our builds. Put on one zero, their energies agreed within 0.13 meV per atom in nine of ten, but about one magnetic run in fifty ended in another state."}, "notes": ["A learned potential took the relaxation's first steps, and DFT finished it. No distortion of lower symmetry was looked for, except any that an order of spins or orbitals brings, so the crystal may be unstable against one.", "The values with spin–orbit coupling rest on a further run, with no atom moved. All the others leave it out. In our tests on six compounds, our DFT code and VASP differed by 0.01 eV per atom on average in the coupling's effect on the formation energy.", "The hull is built from a list of measured and predicted phases of these elements, in the same method. Most of those were relaxed by a learned potential and then loosely by DFT, which in a few left the potential's cell as it was.", "In our tests the cohesive energies of 22 transition metals missed by 0.4 eV per atom on average, and a compound carries its elements' errors in proportion.", "The states at the Fermi level are averaged over about 0.1 eV.", "The formation energy is relative to hcp Hf, fcc Ag and fcc Au.", "Our list of phases has no other structure of this formula, so none was compared."], "values": {"formation_energy_eV_per_atom": -0.395, "energy_above_hull_meV_per_atom": 52, "cohesive_energy_eV_per_atom": 4.41, "band_gap_eV": 0.0, "states_at_fermi_level_per_eV_per_atom": 0.41, "unenhanced_sommerfeld_coefficient_mJ_per_K2_per_mol_of_atoms": 0.96, "density_g_per_cm3": 15.72, "volume_Å3_per_atom": 17.96, "magnetic_order": "none", "formation_energy_with_spin_orbit_eV_per_atom": -0.416, "band_gap_with_spin_orbit_eV": 0.0, "states_at_fermi_level_with_spin_orbit_per_eV_per_atom": 0.4, "dimensions_of_bonding": 3, "is_polar": false, "nearest_neighbours_Å": {"Ag–Au": 2.85, "Hf–Au": 2.87}, "neighbours": {"Hf": "8 Au (2 at 2.87, 2 at 2.90 and 4 at 2.92 Å) and 4 Ag (2 at 2.97 and 2 at 3.11 Å) [anticuboctahedron]", "Ag": "8 Au (2 at 2.85, 2 at 2.86 and 4 at 2.94 Å) and 4 Hf (2 at 2.97 and 2 at 3.11 Å) [anticuboctahedron]", "Au": "4 Ag (1 at 2.85, 1 at 2.86 and 2 at 2.94 Å), 4 Hf (1 at 2.87, 1 at 2.90 and 2 at 2.92 Å) and 4 Au (2 at 2.98, 1 at 3.06 and 1 at 3.16 Å) [anticuboctahedron]"}, "lowest_mixture_of_other_formulas": [{"formula": "HfAu2", "space_group": "I4/mmm", "share_of_atoms": 0.75, "formation_energy_eV_per_atom": -0.596, "structure_is_from": "the Materials Project"}, {"formula": "Ag", "share_of_atoms": 0.25}], "energy_above_that_mixture_meV_per_atom": 52}, "structure": {"origin_choice": 2, "cell": {"a": 4.787, "b": 6.213, "c": 4.831}, "sites": [["Hf", "2a", 0.25, 0.25, 0.1799], ["Ag", "2b", 0.25, 0.75, 0.1831], ["Au", "4e", 0.25, 0.5039, 0.6842]], "relaxed_in": "r²SCAN", "before_relaxation": {"source": "a calculated one from the Alexandria database", "space_group": "Pmmn", "origin_choice": 2, "cell": {"a": 4.826, "b": 6.265, "c": 4.862}, "sites": [["Hf", "2a", 0.25, 0.25, 0.1799], ["Ag", "2b", 0.25, 0.75, 0.1822], ["Au", "4e", 0.25, 0.5036, 0.6847]]}}, "notes_on_the_results": {"notes": ["No lower state came from starting with parallel or opposed spins."]}, "run_times": {"relaxation_and_ground_state": ["The learned potential PET-MAD, first guess at the structure, which DFT may not use (8 atoms): 11 s on 4 vCPUs (Intel Xeon).", "Our DFT code, r²SCAN single point, 9 runs (8 atoms): from 9 s (216 k-points, light settings) to 21 s (216 k-points, spin-polarised, light settings) on 4 vCPUs (AMD EPYC), summing to 2.1 min.", "Our DFT code, r²SCAN single point, 4 runs (16 atoms, spin-polarised, light settings): from 11 s (108 k-points) to 17 s (128 k-points) on 16 vCPUs (AMD EPYC), summing to 59 s.", "Our DFT code, r²SCAN relaxation, 2 runs (8 atoms): 8 s (560 k-points, 4 steps) and 11 s (240 k-points, 5 steps) on 16 vCPUs (AMD EPYC).", "Our DFT code, r²SCAN single point with band energies (8 atoms, 336 k-points, bands at 264 k-points): 11 s on 16 vCPUs (AMD EPYC).", "Our DFT code, r²SCAN single point with density of states (8 atoms, 180 k-points, 1,440-point k-mesh for the density of states): 16 s on 16 vCPUs (AMD EPYC).", "Our DFT code, r²SCAN+SOC single point with density of states (8 atoms, 180 k-points, 1,440-point k-mesh for the density of states): 51 s on 16 vCPUs (AMD EPYC).", "Together these used 51 vCPU-minutes."]}}